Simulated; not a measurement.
{"formula": "RbKFe2P2", "space_group": "P4mm", "property": "Bader charges", "method": {"name": "r²SCAN+rVV10, with Bader's analysis of the density", "program": "our DFT code", "known_error": "In our tests on over 100 crystals, our DFT code's and VASP's mean charges of an element differed by 0.01 e in the median, and by about 0.3 e at most, in perchlorates, where our DFT code's match a calculation with all the electrons."}, "notes": ["Sites are numbered by element in the order of the structure's list, and are given only where an element's atoms differ by 0.05 e or more.", "A Bader charge is not an oxidation state: in a salt it's usually smaller, and in an alloy it also counts how the atoms share the space.", "Our own script averages the atoms' charges, and gives any maximum of the density on a bond between two like atoms of a non-metal or metalloid to those atoms.", "Electrons between the atoms, as in an electride, count as an atom's unless the density has a maximum there.", "The remaining notes are on the crystal's structure and ground state.", "In square sheets of Fe in tetrahedra, r²SCAN gives moments that are too large, and often a gap. Real crystals with such sheets are mostly metals, with smaller moments or, as in FeSe and LiFeAs, no magnetic order.", "r²SCAN+rVV10 can give a metal moments that are too large, or that the real one lacks, and can choose the wrong order."], "caution": "The crystal's structure or ground state is in some doubt; see the notes after the results.", "structure": {"cell": {"a": 3.856, "c": 11.006}, "sites": [["Rb", "1a", 0, 0, 0], ["K", "1b", 0.5, 0.5, 0.4258], ["Fe", "2c", 0.5, 0, 0.7041], ["P", "1a", 0, 0, 0.5883], ["P", "1b", 0.5, 0.5, 0.8196]], "relaxed_in": "r²SCAN+rVV10", "starting_structure": "a calculated one from the Open Quantum Materials Database"}, "values": {"mean_charges_e": {"Rb": 0.61, "K": 0.51, "Fe": 0.58, "P": -1.14}, "charges_of_unlike_sites_e": {"P1": -1.16, "P2": -1.12}, "mean_basin_volumes_Å3": {"Rb": 39.8, "K": 42.9, "Fe": 12.2, "P": 28.2}}, "ground_state": {"method": "r²SCAN+rVV10", "program": "our DFT code", "energy_above_hull_meV_per_atom": 0, "magnetic_order": "antiferromagnetic"}, "notes_on_the_results": {"notes": ["The remaining notes are on the crystal's structure and ground state.", "In its magnetic order, a distortion strains the crystal by up to 1.7% and shifts atoms by up to 0.03 Å, which is averaged out in the structure that is given."]}, "run_times": {"this_property": ["Our DFT code, r²SCAN+rVV10 single point with Bader charges (24 atoms, 160 k-points, spin-polarised): 2.3 min on 16 vCPUs (Intel Xeon)."]}}